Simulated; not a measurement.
{"formula": "C9H15F3O3", "space_group": "P6_3", "property": "orbital make-up of the electronic states", "method": {"name": "r²SCAN+rVV10, with Löwdin's projections of the states", "program": "our DFT code", "known_error": "In our tests on 61 crystals, our DFT code and VASP agreed within 0.05 eV on a centre and 1 point on a share nine times in ten, but another choice of orbitals often changes a share by 10 to 60% of itself, and typically moves a centre by 0.1 eV, or by 0.3 for an early metal's d and 0.7 for a metal's p."}, "notes": ["Our DFT code projects the states on free atoms' orbitals, made orthogonal by Löwdin's method, and our own script averages over energy, so counts and shares are approximate.", "A shell's centre is the mean energy of the middle 80% of its filled states, over all its element's atoms, and its marks are the means around their 10% and 90% points. Its count includes its share of the bonds, so a formally empty shell has one too.", "Energies are from the valence-band top, and states are counted down to −12 eV. A shell may have gaps between its marks, so its centre is a mean and needn't be a level. Weight in a distant band can pull a mark far out, and the centre too.", "The shares of the highest filled and the lowest empty state are means over any states that are degenerate with them. Those within 0.3 eV can differ, since a flatter band nearby can outweigh that state.", "The rest of the states lies in shells that aren't named, such as most elements' outer s, or in no orbital, as between the atoms.", "The remaining notes are on the crystal's structure and ground state.", "In a crystal of molecules, the gap in r²SCAN+rVV10 was typically 35 to 45% narrower than by G₀W₀ in our tests."], "caution": "Some of these results are doubtful; see the notes after them.", "values": {"filled_shells": {"C 2p": {"electrons_per_atom": 2.7, "centre_eV": -5.19, "lower_mark_eV": -8.8, "upper_mark_eV": -1.9}, "H 1s": {"electrons_per_atom": 0.8, "centre_eV": -5.25, "lower_mark_eV": -11.0, "upper_mark_eV": -1.3}, "O 2p": {"electrons_per_atom": 4.5, "centre_eV": -3.21, "lower_mark_eV": -8.3, "upper_mark_eV": -0.2}, "F 2p": {"electrons_per_atom": 5.4, "centre_eV": -4.66, "lower_mark_eV": -8.1, "upper_mark_eV": -2.2}}, "shares_within_0.3_eV_of_the_valence_band_top_percent": {"O 2p": 67, "C 2p": 14, "H 1s": 14, "F 2p": 2, "the rest": 3}, "shares_within_0.3_eV_of_the_conduction_band_bottom_percent": {"H 1s": 43, "C 2p": 16, "F 2p": 1, "O 2p": 1, "the rest": 39}, "shares_of_the_highest_filled_state_percent": {"O 2p": 69, "C 2p": 14, "H 1s": 12, "F 2p": 2, "the rest": 3}, "shares_of_the_lowest_empty_state_percent": {"H 1s": 44, "C 2p": 20, "F 2p": 1, "O 2p": 1, "the rest": 34}}, "structure": {"cell": {"a": 11.264, "c": 4.58}, "sites": [["C", "6c", 0.0631, 0.2955, 0], ["C", "6c", 0.1828, 0.5942, 0.1128], ["C", "6c", 0.2565, 0.5178, 0.0209], ["H", "6c", -0.0157, 0.3167, 0.0817], ["H", "6c", 0.0345, 0.1907, 0.0592], ["H", "6c", 0.0678, 0.3058, 0.7618], ["H", "6c", 0.0799, 0.5465, 0.0186], ["H", "6c", 0.2564, 0.5173, 0.7808], ["O", "6c", 0.1894, 0.8069, 0.1287], ["F", "6c", 0.1637, 0.5836, 0.4176]], "relaxed_in": "r²SCAN+rVV10", "starting_structure": "a measured one from the Crystallography Open Database"}, "ground_state": {"method": "r²SCAN+rVV10", "program": "our DFT code", "energy_above_hull_meV_per_atom": 264, "magnetic_order": "none"}, "notes_on_the_results": {"notes": ["What a shell has below the lowest energy that is counted, as in the 2s bands of N, O and F, is left out, so its count can be short. That limit may run through a band here, so the marks and centres of H 1s may depend on it.", "The remaining notes are on the crystal's structure and ground state.", "Its volume ends 6% smaller than in the measured structure from which it began. The calculation leaves out thermal and zero-point expansion."]}, "run_times": {"this_property": ["Our DFT code, r²SCAN+rVV10 single point with density of states (60 atoms, 54 k-points, 432-point k-mesh for the density of states): 77 s on 16 vCPUs (AMD EPYC)."]}}